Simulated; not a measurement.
{"formula": "Ag3TaS4", "space_group": "P-43m", "property": "doping limits", "method": {"name": "r²SCAN+rVV10 supercells of the charged native defects, at one k-point, corrected for their size, and set against HSE06's band edges", "program": "VASP 6.6.1, with our DFT code for the band edges and the permittivity, and pydefect 0.10.1 for the correction", "known_error": "Where two crystals' limits differed by 0.75 eV or more, the one with the lower value had reached the higher measured carrier density in 26 of 26 p-type pairs, mostly against three oxides, and 36 of 47 n-type ones, and in wide gaps the limits can be too hopeful by 0.7 eV or more."}, "notes": ["The limits are from vacancies of Ag, Ta and S; interstitial Ag, Ta and S; the antisites S on Ag, S on Ta, Ag on S, Ta on S, Ta on Ag and Ag on Ta. Net charges are in brackets, with any spin. With its electrons paired, each is taken at its usual charges, or, if it has none, at growing charges of both signs, up to one that is too great for it, and beyond 4 only as far as its ions' full charges lead. Unpaired electrons are tried where one of those states has a level for them. A listed state needn't be the defect's stable one anywhere in the gap, and at a high charge may include carriers that the host traps beside it. The supercell has 48 atoms, and its images lie 10.4 Å apart. There, at one mean-value k-point, away from Γ, VASP relaxed 77 defect structures with PBEsol, and then, with r²SCAN+rVV10, each defect's best at each charge that it held. A relaxation stops, often at its first step in the second functional, once it is predicted to gain under 4 meV more in the first or 8 meV in the second, and that gain is counted. One that runs out of steps may have up to 50 meV left. The size correction (after Kumagai and Oba) uses a static permittivity of 4.9.", "A limit is the Fermi level at which the first of these native defects costs nothing, and says nothing of whether a dopant dissolves or is shallow.", "The remaining notes are on the crystal's structure and ground state.", "r²SCAN+rVV10 puts Cu's and Ag's filled d levels too high, so such a compound's gap is typically 0.6 to 1.1 eV too narrow, and can close."], "values": {"host_band_gap_eV": 2.78, "p_type_limit_above_valence_band_eV": 0.08, "n_type_limit_below_conduction_band_eV": 1.11, "growth_for_these_limits": "the best for each doping"}, "structure": {"cell": {"a": 6.015}, "sites": [["Ag", "3c", 0, 0.5, 0.5], ["Ta", "1b", 0.5, 0.5, 0.5], ["S", "4e", 0.2762, 0.2762, 0.2762]], "relaxed_in": "r²SCAN+rVV10", "starting_structure": "a calculated one, made by putting other elements into a structure from the Materials Project or the Crystallography Open Database and relaxing it with the learned potential PET-OMat"}, "ground_state": {"method": "r²SCAN+rVV10", "program": "our DFT code", "energy_above_hull_meV_per_atom": 34, "magnetic_order": "none"}, "notes_on_the_results": {"notes": ["Aligned by the mean electrostatic potential, HSE06's valence-band top lies 0.41 eV below r²SCAN+rVV10's, and its conduction-band bottom 0.36 eV above r²SCAN+rVV10's, whose gap is 2.01 eV with the supercell's settings. These values leave out spin–orbit coupling, which narrows the ground state's gap by 0.05 eV. HSE06 can make a gap this wide too narrow, and both limits too hopeful. In our tests the limits were up to 0.7 eV too hopeful in main-group oxides and nitrides, and the gaps fell shortest in salts, while those of titanates and a tantalate were about right. The chemical potentials are bounded by the crystal's competing phases, calculated in our DFT code with r²SCAN+rVV10 at 0 K. Any lower form of its own formula is ignored. These energies put the crystal 34 meV per atom above its competing phases of other formulas, so it is taken as level with them, which narrows the chemical potentials' range or fixes them.", "p-type limit: 0.08 eV, counted from the valence-band top into the gap. With the Fermi level there, interstitial Ag (+) costs nothing. By HSE06's edges that is too near the edge to tell whether p-type doping is hindered. This is with chemical potentials, counted from the elements at 0 K, of −0.12 eV for Ag, −3.72 eV for Ta and −0.08 eV for S, in equilibrium with solid Ag₂S from the Materials Project, solid AgTaS₃ from the Materials Project and solid AgS₂ (structure by analogy). The limit depends on how stable solid AgS₂ really is, for which only a predicted structure was used.", "In that growth, with the Fermi level at the valence-band top, the formation energies, in the order in which the donors would pin it, are −0.08 eV for interstitial Ag (+), 4.01 eV for Ta on Ag (3+, spin 1/2), 3.04 eV for Ta on Ag (2+, spin 1), 1.60 eV for S on Ag (+, spin 1), 6.62 eV for interstitial Ta (4+, spin 1/2), 2.48 eV for Ag on S (+), 2.78 eV for the S vacancy (+, spin 1/2), 2.83 eV for S on Ta (+, spin 1), 2.98 eV for Ta on Ag (+, spin 1/2), 12.20 eV for Ta on S (3+), 8.18 eV for Ta on S (2+, spin 1/2) and 8.34 eV for Ta on S (+). Where a defect costs more at a greater charge, by these energies it never takes that charge with the Fermi level in the gap. For interstitial Ta (5+) and a lower form of Ta on S (2+, spin 1/2) there is only a rough estimate from PBEsol, by which each would pin the Fermi level later. Interstitial Ag (+) has 3 S at 2.72 to 2.75 Å and 3 Ag at 2.92 Å.", "n-type limit: 1.11 eV, counted from the conduction-band bottom into the gap. With the Fermi level there, the Ag vacancy (−) costs nothing. This is with chemical potentials, counted from the elements at 0 K, of 0.00 eV for Ag, −3.11 eV for Ta and −0.32 eV for S, in equilibrium with elemental Ag, solid Ag₂S from the Materials Project and solid AgTaS₃ from the Materials Project.", "In that growth, with the Fermi level at the conduction-band bottom, the formation energies, in the order in which the acceptors would pin it, are −1.11 eV for the Ag vacancy (−), 0.23 eV for the Ta vacancy (4−, spin 1/2), 0.36 eV for S on Ta (4−, spin 1/2), 0.56 eV for S on Ta (3−, spin 1), 1.05 eV for the Ta vacancy (5−), 1.36 eV for S on Ta (5−), 0.96 eV for Ag on Ta (3−, spin 1/2), 1.51 eV for Ag on Ta (4−), 0.89 eV for interstitial S (2−), 1.12 eV for S on Ta (2−, spin 3/2), 2.36 eV for the S vacancy (2−), 1.24 eV for interstitial S (−, spin 1/2), 1.56 eV for S on Ta (−), 5.28 eV for Ag on S (3−), 3.75 eV for Ag on S (2−, spin 1/2), 1.89 eV for the S vacancy (−, spin 1/2), 2.75 eV for Ag on S (−), 9.55 eV for Ta on S (2−, spin 1/2) and 9.27 eV for Ta on S (−). Where a defect costs more at a greater charge, by these energies it never takes that charge with the Fermi level in the gap. For Ta on S (3−) there is only a rough estimate from PBEsol, by which it would pin the Fermi level later. Around the Ag vacancy (−), its 4 nearest S (at first 2.53 Å away) move about 0.1 Å inwards, and its 2 nearest Ta (at first 3.01 Å away) move by under 0.05 Å on average.", "The S vacancy (2+), S on Ag (3+), S on Ag (2+), S on Ta (3+), S on Ta (2+), Ag on S (3+), Ag on S (2+), Ta on S (5+), Ta on S (4+) and Ta on Ag (4+) are left out, since each doesn't hold that charge here, and takes electrons from the valence band or from distant atoms. S on Ta (7−) and Ta on S (4−) are left out, since each doesn't hold that charge here, and gives electrons to the conduction band or to distant atoms. Whether a defect holds a charge was tested only in PBEsol or r²SCAN, so a state that is left out might be held with the Fermi level between r²SCAN's band edge and HSE06's. The p-type limit lies beyond r²SCAN's own band edge, so such a state could pin the Fermi level sooner. A hole or an electron in a wide orbital that is made of a band's own states is taken to move with that band's edge from r²SCAN to HSE06. The formation energies above include that change, which is 0.41 eV for S on Ag (+, spin 1), 0.41 eV for S on Ta (+, spin 1), 0.82 eV for Ta on S (3+) and 0.72 eV for Ag on S (3−)."]}, "run_times": {"this_property": ["Our DFT code, r²SCAN single point, 2 runs (8 atoms): 7 s (54 k-points) and 8 s (256 k-points) on 4 vCPUs (AMD EPYC).", "Our DFT code, r²SCAN single point with band energies, 3 runs (8 atoms, 54 k-points): from 7 s (bands at 6 k-points) to 11 s (bands at 4 k-points) on 4 vCPUs, summing to 26 s.", "Our DFT code, HSE06 single point with band energies (8 atoms, 54 k-points, bands at 2 k-points): 42 s on 16 vCPUs (AMD EPYC).", "Our DFT code, r²SCAN single point with band energies (8 atoms, 5×5×5 k-mesh, bands at 4 k-points): 6 s on 4 vCPUs (AMD EPYC).", "Our DFT code, r²SCAN DFPT Γ-point phonons, permittivity and Born charges with their ground state (8 atoms, 5×5×5 k-mesh, further k-points of its own for the field's response): 24 s on 16 vCPUs (AMD EPYC).", "pydefect, finite-size charge corrections, 119 runs: 2 to 3 s each on 4 vCPUs, summing to 5.0 min.", "Its runs, timed or not, include those on the perfect crystal, and any on an element, but not those behind its hull of competing phases."]}}